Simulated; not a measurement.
{"formula": "VPd2Au2", "space_group": "I4/mmm", "property": "Mössbauer parameters", "of": {"nucleus": "197Au"}, "method": {"name": "r²SCAN", "program": "dft", "known_error": "Those of linear gold(I) were 11 to 38% too small, and those of square-planar gold(III) up to 1.9 mm/s off, most of all where the measured one is near zero. These runs use the DFT code's usual PAW data, as the ground state did."}, "notes": ["The hyperfine field rests on the calculated magnetic order, leaves out its orbital and dipolar parts, which can be as large, and isn't given as a value. It has hardly been tested at this nucleus, and may be several times off.", "Spin–orbit coupling is left out, which can move the gradients at and beside Au. In our tests it moved some heavy elements' by next to nothing, and Bi's in Bi₂Se₃ by over half.", "The gradients are those of the magnetic state, whose order, uneven filling of the orbitals or slight distortion can give a site a gradient or an asymmetry that the structure's symmetry forbids.", "The remaining notes are on the crystal's structure and ground state.", "r²SCAN can give a metal moments that are too large, or that the real one lacks, and can choose the wrong order."], "caution": "The crystal's structure or ground state is in some doubt; see the notes after the results.", "values": {"sites": {"Au": {"isomer_shift_mm_per_s": null, "quadrupole_splitting_mm_per_s": 0.28, "Vzz_1e21_V_per_m2": 2.58, "asymmetry": 0.2, "Vzz_axis": "along c", "contact_hyperfine_field_T": null}}}, "structure": {"cell": {"a": 2.813, "c": 19.96}, "sites": [["V", "2a", 0, 0, 0], ["Pd", "4e", 0, 0, 0.4101], ["Au", "4e", 0, 0, 0.1954]], "relaxed_in": "r²SCAN", "starting_structure": "a calculated one from the Alexandria database"}, "ground_state": {"method": "r²SCAN", "program": "dft", "energy_above_hull_meV_per_atom": null, "magnetic_order": "antiferromagnetic"}, "notes_on_the_results": {"notes": ["The parameters are for atoms at rest. Velocities are for the γ ray of 77.3 keV. The splitting has the sign of eQVzz, for the ground level's tabulated quadrupole moment Q of +547 mb (Stone, IAEA, INDC(NDS)-0833, 2021).", "At Au the isomer shift comes out as +0.06 mm/s.", "At Au, a coarser mesh of k-points changes the quadrupole splitting by 0.04 mm/s.", "At Au the calculation gives a contact hyperfine field of size 30.4 T.", "By Löwdin's projections in the DFT code, Au's d orbitals hold 9.76 electrons, and dxy + dx²−y² − (dxz + dyz)/2 − dz² is −0.01, with z along the axis of Vzz. These counts move charge from anions to cations, so they compare only between sites with like neighbours, and to about 0.03 electron. A positive imbalance makes Vzz more positive, but uneven p orbitals, which aren't counted, often outweigh it.", "The isomer shift is against a source in Pt, from the density at the nucleus by a straight line that is fitted to the measured shifts of 12 sites. It misses those by nearly a fifth of their range, so the shift isn't given as a value.", "The remaining notes are on the crystal's structure and ground state.", "In its magnetic order, a distortion strains the crystal by up to 0.6% and shifts atoms by up to 0.01 Å, which is averaged out in the structure that is given.", "We don't give the energy above the hull, which is in doubt."]}, "run_times": {"this_property": ["r²SCAN single point with electric field gradients (10 atoms, 2,880 k-points, spin-polarised): 97 s on 16 vCPUs (Intel Xeon).", "r²SCAN single point with electric field gradients on a coarser k-mesh as a check (10 atoms, 1,500 k-points, spin-polarised): 1.8 min on 16 vCPUs (Intel Xeon).", "r²SCAN single point (10 atoms, 560 k-points, spin-polarised): 81 s on 16 vCPUs (AMD EPYC).", "Together these used 76 vCPU-minutes."]}}